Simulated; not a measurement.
{"formula": "YV2Ga4", "space_group": "I4/mmm", "property": "magnetic ground state among collinear orders", "method": {"name": "r²SCAN", "program": "dft", "known_error": "On metals of V to Ni other than oxides and halides in our tests, it told rightly whether a magnet has a net moment or is an antiferromagnet in 82 of 96, made strong magnets' net moments 14% too large on average, and gave moments to 13 of 22 that have no magnetic order. Its competing phases and elements may have used one too. Put on one zero, their energies agreed within 0.13 meV per atom in nine of ten, but about one magnetic run in fifty ended in another state."}, "notes": ["The moments are spins alone, and a site's is that within a sphere whose radius is about 0.4 of its atom's shortest bond.", "Plain r²SCAN's moments in the antiferromagnetic metals that we tested were about right where the measured ones are large, but 1 to 2 μB too high where those are about 2 μB or less. Plain r²SCAN also gives moments, small or large, to many metals that have no magnetic order."], "caution": "Some of these results are doubtful; see the notes after them.", "values": {"magnetic_order": "antiferromagnetic", "kind_of_order_is_decided_in_this_method": true, "net_moment_μB_per_formula_unit": 0.0, "site_moments_μB": {"V": [1.75, -1.75]}, "list_of_orders": [{"order": "the ground state's order (spins opposed in all of the V–V pairs at 2.66 Å and none at 4.68 Å)", "energy_meV_per_magnetic_atom": -176}, {"order": "spins opposed in all of the V–V pairs at 2.66 Å and all at 4.68 Å (1.1 μB on V)", "energy_meV_per_magnetic_atom": -26}, {"order": "spins opposed in none of the V–V pairs at 2.66 Å and all at 4.68 Å (0.5 μB on V)", "energy_meV_per_magnetic_atom": -15.1}, {"order": "spins opposed in half of the V–V pairs at 2.66 Å and half at 4.68 Å (0.6 μB on V)", "energy_meV_per_magnetic_atom": -6.3}, {"order": "parallel spins (0.3 μB on V)", "energy_meV_per_magnetic_atom": 0}]}, "structure": {"cell": {"a": 6.612, "c": 5.31}, "sites": [["Y", "2a", 0, 0, 0], ["V", "4d", 0, 0.5, 0.25], ["Ga", "8h", 0.3043, 0.3043, 0]], "relaxed_in": "r²SCAN", "starting_structure": "a calculated one, made by putting other elements into a structure from the Materials Project or the Crystallography Open Database and relaxing it with the learned potential PET-OMat"}, "ground_state": {"method": "r²SCAN", "program": "dft", "energy_above_hull_meV_per_atom": 0}, "notes_on_the_results": {"notes": ["By their coarse meshes of k-points, the list's energies can be several meV off.", "Spins are opposed in all of the V–V pairs at 2.66 Å. The spins form alternating (001) layers, 2.7 Å apart.", "This is the lowest state found from 16 collinear starts. The list's distances and energies, per V, are from rougher runs with fewer k-points, on one structure close to the final one. With the two compared states relaxed and with the full k-points, this state lies 152 meV per V below the state without moments. The list leaves out further states, from +2.0 up."]}}